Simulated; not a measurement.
{"fragment": "Al(CH3)Cl", "formula": "AlCH3Cl", "face": "θ-CuAl₂(101)", "about": "Part of a network of reactions for the thermal atomic layer deposition of CuAl2 on itself. The slab was cut from the crystal at rev-vdW-DF2's lattice (a = 6.044, c = 4.870 Å), and is 6.3 Å thick, with its lowest 42% of atoms held and Al and Cu outermost. In rev-vdW-DF2 its surface energy is 20% above that of the lowest face that was tried, (001), at chemical potentials midway between those of the film's equilibria with its two neighbouring solids. In rev-vdW-DF2's tests of this slab with Cl, CO and an adatom, a finer k-mesh than the energies' moved an energy of adsorption by up to 0.03 eV (2.5%), a wider cell (where the site was the same) by 0.01 eV (1.1%), and more held layers by 0.11 eV (10.4%), where the percentages are of those energies' mean size. By rev-vdW-DF2's static energies this ending would take up more Al even at the film's Al-poor limit, so a lone fragment here binds to a face that would probably be partly covered. The film is taken to be this form of the crystal, though it may grow in another, or be amorphous.", "method": "Plane-wave PAW DFT. rev-vdW-DF2 made the structures and vibrations, from starts that learned potentials proposed, and r²SCAN+rVV10, optB88-vdW and RPBE are single points on those structures. optB88-vdW is close kin to rev-vdW-DF2, so their agreement shows little, and RPBE has no dispersion, so it binds large fragments too weakly. A star marks what is adsorbed. Each fragment is alone in its cell on a clean face, where a film that grows is crowded and rough. Energies are electronic, with no zero-point energy unless they say so. The slab is Al48Cu24, with its lowest 30 atoms held, in a cell of 1.41 nm² by 22.5 Å, with a dipole correction. Its k-mesh is 2×2 shifted for structures and 3×3 shifted for energies, which are extrapolated from a Gaussian smearing of 0.2 eV. Each energy had a search for lower electronic states. rev-vdW-DF2's also tested for a magnet, and the other methods have spin only where it found one. Free molecules and solids were relaxed in rev-vdW-DF2 too, in cells and meshes of their own, and each method has one cutoff for them and the slab. Atoms count as bonded within 1.22 times the sum of their covalent radii plus 0.1 Å, and hollows of different stacking aren't told apart. Wavenumbers are with the slab held still, so by the reduced mass the stretch of a bond to one of its atoms is too low, by up to about half where that atom is much the lighter.", "search": "The learned potential PET-MAD relaxed 112 starts, which were made by docking it at random sites. It then tried 64 changes to the lowest. Another learned potential relaxed 144 more starts. DFT relaxed 5 of the proposed structures.", "known_errors": ["Against 9 binding energies of H, O and small molecules on Ru, Rh and Ir, derived from measurements, the mean absolute error was 0.33 eV (29% of the mean size) in rev-vdW-DF2, 0.49 (43%) in r²SCAN+rVV10, 0.33 (29%) in optB88-vdW and 0.29 (25%) in RPBE. In rev-vdW-DF2, all of them were too strong. RPBE's error is mostly that of NH₃ and two alkanes, which it binds too weakly or not at all. In rev-vdW-DF2, 7 differences between them of over 0.2 eV (0.61 on average) were 25% off, and 100% had the right sign. So rev-vdW-DF2 missed our pass mark (0.2 eV and 25%, with differences under 50% off and 85% right in sign). Trends between faces are barely tested. No measured case had a halogen, a precursor or a large ligand, or was on Mo or a compound.", "In all 26 whole reactions that were checked against tabulated enthalpies (of metal halides, carbonyls and RuO₄), all four methods put the way from the gaseous precursor to the film too far uphill, by a mean 1.6 to 1.9 eV a molecule (47% to 57% of the mean size). Their spread doesn't show this error, and how it's shared among the steps is unknown.", "A random 75 early fragments were searched again, about three times as hard and from another seed. In rev-vdW-DF2 that found a state over 0.1 eV lower (3% of a mean formation energy) in 6 of them, by at most 0.8 eV. The larger ones among them had had about 50 to 65 starts on PET-MAD, where later ones have 112."], "first_starts_that_became_something_else_on_PET-MAD": {"Al(CH3)* + Cl*": 12, "AlCl* + CH3*": 8}, "formation_energy_eV": {"reaction": "Al(solid) + CH4(g) + HCl(g) → Al(CH3)Cl* + H2(g)", "rev-vdW-DF2": -1.35, "r²SCAN+rVV10": -1.45, "optB88-vdW": -1.53, "RPBE": -0.77, "range": "0.76 eV, 60% of their mean size (0.18 eV without RPBE)", "signs": "agree"}, "in_rev-vdW-DF2": {"bonded": "Al to 1 Al and 1 Cu; Cl to 1 Al", "bonds_to_the_slab_Å": {"Al1–Cu(s)": [2.37], "Al1–Al(s)": [2.79], "Cl6–Al(s)": [2.55]}, "own_bonds_Å": {"Al1–C2": 1.96, "C2–H3": 1.1, "C2–H4": 1.1, "C2–H5": 1.1, "Al1–Cl6": 2.28}, "bader_charge_e": 0.12, "bader_charges_e": {"Al1": 1.7, "C2": -0.72, "H3": 0.01, "H4": 0.01, "H5": 0.01, "Cl6": -0.88}, "work_function_eV": {"clean": 4.6, "with_it": 4.51}, "d_band_centre_of_the_bonded_atoms_when_clean_eV": -3.3, "largest_move_of_a_slab_atom_Å": 0.26, "wavenumbers_cm-1": "49 54 61 94 104 130 143 221 330 614 629 661 1170 1394 1394 2933 3008 3018", "poses_and_their_eV_above_it_on_the_structures_mesh": [["Al to 1 Al and 1 Cu; Cl to 1 Al", 0.0], ["Al to 1 Al and 1 Cu", 0.06], ["Al to 2 Al and 1 Cu; Cl to 1 Al", 0.09], ["Al to 2 Al and 1 Cu; Cl to 1 Al", 0.21]], "structure_Å": "Al1 0.00 0.00 1.82; C2 0.84 0.12 3.58; H3 1.80 0.65 3.52; H4 0.20 0.65 4.30; H5 1.04 -0.89 3.99; Cl6 -1.99 -1.05 2.16; Cu(s) 0.97 -0.07 -0.34; Al(s) -0.46 2.02 -0.04; Al(s) -3.26 -1.64 0.03"}, "run_times": ["a search for a fragment's poses with the learned potential PET-MAD (78 atoms): 464 s on 16 vCPUs (AMD EPYC).", "relaxations with a learned potential, and not DFT (78 atoms): 42 s on one shared H100.", "rev-vdW-DF2 relaxation of a slab, 6 runs (72 to 78 atoms): 53 to 213 s each on 16 vCPUs (AMD EPYC, Intel Xeon).", "rev-vdW-DF2 single point on a slab, with a search for lower electronic states, 4 runs (72 to 78 atoms): 18 to 276 s each on 16 vCPUs (AMD EPYC, Intel Xeon).", "r²SCAN+rVV10 single point on a slab, with a search for lower electronic states, 2 runs (72 to 78 atoms): 113 to 152 s each on 16 vCPUs (AMD EPYC, Intel Xeon).", "optB88-vdW single point on a slab, with a search for lower electronic states, 2 runs (72 to 78 atoms): 28 to 46 s each on 16 vCPUs (AMD EPYC, Intel Xeon).", "RPBE single point on a slab, with a search for lower electronic states, 2 runs (72 to 78 atoms): 21 to 46 s each on 16 vCPUs (AMD EPYC, Intel Xeon).", "rev-vdW-DF2 force constants of an adsorbate by finite differences in the DFT code (78 atoms): 474 s on 16 vCPUs (Intel Xeon)."]}